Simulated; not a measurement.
{"formula": "CaRu2O6", "space_group": "P-31m", "property": "lattice thermal conductivity", "of": {"temperature_K": 300}, "method": {"name": "the phonons' Boltzmann equation with three-phonon, four-phonon and isotope scattering but none by spins, and wave-like tunnelling between branches, on forces from r²SCAN", "program": "The DFT code, phono3py 4.13 and FourPhonon 1.3, with our own scripts for the force constants", "known_error": "In our test of r²SCAN near 300 K on 44 crystals that are bonded in three dimensions, it lay typically 13% above single crystals' measured values and 50% above polycrystals', and one in ten was off by a factor of 2. None of those was a metal or a magnet, or held hydrogen."}, "notes": ["The crystal is taken as perfectly ordered, and any mixing of its elements on one kind of site, as in a solid solution, would usually lower the conductivity, and greatly if their masses differ widely.", "The conductivity is a mean over directions, for the perfect lattice as it is at 0 K, whether or not that survives to this temperature.", "The force constants were fitted to the forces in 52 randomly displaced supercells, with Born charges found by perturbation theory with PBEsol+U, on the crystal as relaxed in that.", "The forces are those of the antiferromagnetic state that was calculated, at 0 K. Heat that the spins carry is left out, and so is their scattering of phonons. That scattering would lower the lattice's part, above all where the spins are disordered. In our test at 300 K, MnF₂, MnO and MnTe, and NiO and Fe₂O₃ with a U, came out at 0.7 to 1.4 times their measured conductivities, but Cr₂O₃ at 3.4 times.", "The strongest bonds set the cubic forces' share, which says little of a loosely held atom.", "The carriers' medians are weighted by the heat that each mode carries, and that of the free path needn't be the product of the other two. These medians follow whichever modes still carry the heat, so more scattering can raise them.", "The carriers' speed along a direction is only its part that way, and the figures that name no direction are of the mean.", "Branches are counted from the lowest at each wavevector.", "The phonons' mesh has 1,331 wavevectors, and a listed mode's share of the heat is that of all its equivalent wavevectors together. The modes nearest Γ also stand for the longer waves that the mesh misses, so their shares, and those of the lowest frequencies, depend on the mesh.", "Tunnelling between branches is in the conductivity, and is left out of the shares of the heat and of the medians. Tunnelling isn't calculated again for any figure in grains, with one isotope or without four-phonon scattering.", "The grains' walls are taken to scatter every phonon.", "The heat capacity and the diffusivity too are the vibrations' alone.", "Wavevectors q are in the reciprocal axes of the conventional cell.", "The remaining notes are on the crystal's structure and ground state.", "r²SCAN can choose the wrong magnetic order, or give one to a crystal that really has none."], "caution": "The crystal's structure or ground state is in some doubt; see the notes after the results.", "structure": {"cell": {"a": 5.176, "c": 4.906}, "sites": [["Ca", "1a", 0, 0, 0], ["Ru", "2d", "1/3", "2/3", 0.5], ["O", "6k", 0.3713, 0, 0.287]], "relaxed_in": "r²SCAN", "starting_structure": "a calculated one from the Alexandria database"}, "values": {"conductivity_W_per_m_K": 8.6, "conductivity_by_axis_W_per_m_K": {"a": 10, "b": 10, "c": 4.7}, "isotopically_pure_conductivity_W_per_m_K": 8.7, "conductivity_in_100_nm_grains_W_per_m_K": 6.1, "lattice_thermal_diffusivity_mm2_per_s": 3.5, "isochoric_heat_capacity_MJ_per_m3_K": 2.48, "heat_carriers": {"median_free_path_nm": 23, "median_speed_km_per_s": 2.8, "median_lifetime_ps": 8.4, "percent_of_heat_capacity_that_carries_half_the_heat": 2.6}, "heat_carriers_along_the_best_direction": {"median_speed_km_per_s": 2.3, "median_lifetime_ps": 7.6, "percent_of_heat_capacity_that_carries_half_the_heat": 1.6}, "heat_carriers_along_the_worst_direction": {"median_speed_km_per_s": 1.6, "median_lifetime_ps": 13, "percent_of_heat_capacity_that_carries_half_the_heat": 0.62}, "frequency_below_which_heat_is_carried_cm-1": {"50%": 81, "90%": 191}, "percent_of_heat_by_frequency_cm-1": {"0 to 50": 27, "50 to 100": 36, "100 to 150": 20, "150 to 200": 8, "200 to 250": 3, "250 to 300": 2, "over 300": 4}, "percent_of_heat_by_branch": {"1": 22, "2": 24, "3": 33, "4": 6, "5": 2, "6": 2, "7 to 27": 10}, "modes_that_carry_the_most_heat": [{"branch": 3, "at": "q = (1/11, 0, 0)", "equivalent_wavevectors": 6, "frequency_cm-1": 48, "speed_km_per_s": 7.0, "lifetime_ps": 33, "percent_of_heat": 5.6}, {"branch": 3, "at": "q = (1/11, 0, 1/11)", "equivalent_wavevectors": 12, "frequency_cm-1": 55, "speed_km_per_s": 6.2, "lifetime_ps": 14, "percent_of_heat": 3.4}, {"branch": 1, "at": "q = (1/11, 0, 1/11)", "equivalent_wavevectors": 12, "frequency_cm-1": 27, "speed_km_per_s": 2.9, "lifetime_ps": 67, "percent_of_heat": 3.3}, {"branch": 2, "at": "q = (1/11, 0, 1/11)", "equivalent_wavevectors": 12, "frequency_cm-1": 30, "speed_km_per_s": 3.5, "lifetime_ps": 39, "percent_of_heat": 2.9}, {"branch": 3, "at": "q = (0, 0, 1/11)", "equivalent_wavevectors": 2, "frequency_cm-1": 27, "speed_km_per_s": 4.3, "lifetime_ps": 110, "percent_of_heat": 2.5}, {"branch": 2, "at": "q = (1/11, 0, 0)", "equivalent_wavevectors": 6, "frequency_cm-1": 24, "speed_km_per_s": 3.5, "lifetime_ps": 44, "percent_of_heat": 1.9}, {"branch": 1, "at": "q = (1/11, 0, 0)", "equivalent_wavevectors": 6, "frequency_cm-1": 20, "speed_km_per_s": 2.8, "lifetime_ps": 55, "percent_of_heat": 1.6}, {"branch": 2, "at": "q = (2/11, −1/11, 1/11)", "equivalent_wavevectors": 6, "frequency_cm-1": 40, "speed_km_per_s": 3.0, "lifetime_ps": 60, "percent_of_heat": 1.4}], "heat_capacity_weighted_anharmonic_linewidth_percent_of_frequency": 1.2, "cubic_forces_at_classical_thermal_displacements_percent_of_harmonic": 16, "four_phonon_percent_of_heat_carrying_phonons_scattering": 5, "tunnelling_percent_of_conductivity": 3}, "ground_state": {"method": "r²SCAN", "program": "dft", "energy_above_hull_meV_per_atom": 0, "magnetic_order": "antiferromagnetic"}, "notes_on_the_results": {"notes": ["The conductivity would be 6% higher without four-phonon scattering, and unchanged in the relaxation-time approximation.", "Our own correction for the longest sound waves, which phono3py's mesh samples poorly, gives 9% of the conductivity.", "A separate calculation of its harmonic spectrum, by frozen waves, found no imaginary mode at its own wavevectors.", "The remaining notes are on the crystal's structure and ground state.", "Without a U, the gap in r²SCAN of a compound with moments on an open d shell can be several times too narrow.", "The ground state leaves out spin–orbit coupling, which is strong on Ru, and can change or remove the moments, and with them the order and any gap."]}, "run_times": {"this_property": ["Drawing of randomly displaced supercells: 2 s on 4 vCPUs (Intel Xeon).", "r²SCAN single point, 56 runs (spin-polarised): from 13 s (54 atoms, 2×2×2 k-mesh) to 59 s (90 atoms, 12 k-points) on 16 vCPUs, summing to 31 min.", "PBEsol+U single point, 2 runs (18 atoms, spin-polarised): 9 s (48 k-points) and 17 s (196 k-points) on 4 vCPUs (AMD EPYC).", "PBEsol+U relaxation (18 atoms, 48 k-points, spin-polarised, 5 steps): 12 s on 4 vCPUs (AMD EPYC).", "PBEsol+U single point with band energies, 3 runs (18 atoms, 196 k-points, spin-polarised): from 8 s (bands at 16 k-points) to 12 s (bands at 52 k-points) on 16 vCPUs (AMD EPYC), summing to 29 s.", "PBEsol+U DFPT permittivity and Born charges with their ground state (18 atoms, 144 k-points, 144-point k-mesh for the field's response in a reduced basis, spin-polarised): 2.5 min on 16 vCPUs (AMD EPYC).", "phono3py and FourPhonon, phonon Boltzmann transport with three-phonon scattering and randomly sampled four-phonon processes, after a fit of force constants to given forces (9 atoms, 1,331 three-phonon q-points): 3.6 min on 16 vCPUs (Intel Xeon).", "Together these used 10 vCPU-hours."]}}